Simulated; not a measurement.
{"formula": "VSiSb", "space_group": "P4/nmm", "property": "relaxed structure and formation energy", "method": {"name": "r²SCAN", "program": "dft", "known_error": "On compounds other than oxides and halides in our tests, it missed measured formation enthalpies by 0.06 eV per atom and volumes by 1.6% on average. Its competing phases and elements may have used any of our builds. Put on one zero, their energies agreed within 0.13 meV per atom in nine of ten, but about one magnetic run in fifty ended in another state."}, "notes": ["A learned potential took the relaxation's first steps, and DFT finished it. No distortion of lower symmetry was looked for, except any that an order of spins or orbitals brings, so the crystal may be unstable against one.", "The values with spin–orbit coupling rest on a further run, with no atom moved. All the others leave it out.", "The hull is built from a list of measured and predicted phases of these elements, in the same method. Most of those were relaxed by a learned potential and then loosely by DFT, which in a few left the potential's cell as it was.", "In our tests the cohesive energies of 22 transition metals missed by 0.4 eV per atom on average, and a compound carries its elements' errors in proportion.", "The states at the Fermi level are averaged over about 0.1 eV.", "The formation energy is relative to bcc V, diamond Si and rhombohedral Sb.", "Our list of phases has no other structure of this formula, so none was compared."], "structure": {"origin_choice": 2, "cell": {"a": 3.543, "c": 7.803}, "sites": [["V", "2c", 0.25, 0.25, 0.2361], ["Si", "2a", 0.75, 0.25, 0], ["Sb", "2c", 0.25, 0.25, 0.6233]], "relaxed_in": "r²SCAN", "before_relaxation": {"source": "a calculated one from the Alexandria database", "space_group": "P4/nmm", "origin_choice": 2, "cell": {"a": 3.559, "c": 7.852}, "sites": [["V", "2c", 0.25, 0.25, 0.2359], ["Si", "2a", 0.75, 0.25, 0], ["Sb", "2c", 0.25, 0.25, 0.6235]]}}, "values": {"formation_energy_eV_per_atom": -0.294, "energy_above_hull_meV_per_atom": 76, "cohesive_energy_eV_per_atom": 4.26, "band_gap_eV": 0.0, "states_at_fermi_level_per_eV_per_atom": 0.19, "unenhanced_sommerfeld_coefficient_mJ_per_K2_per_mol_of_atoms": 0.45, "density_g_per_cm3": 6.81, "volume_Å3_per_atom": 16.32, "magnetic_order": "none", "formation_energy_with_spin_orbit_eV_per_atom": -0.292, "band_gap_with_spin_orbit_eV": 0.0, "states_at_fermi_level_with_spin_orbit_per_eV_per_atom": 0.19, "dimensions_of_bonding": 3, "is_polar": false, "nearest_neighbours_Å": {"Si–Si": 2.51, "V–Si": 2.56, "V–Sb": 2.73}, "neighbours": {"V": "4 Si at 2.56 Å and 5 Sb (4 at 2.73 and 1 at 3.02 Å)", "Si": "4 Si at 2.51 Å and 4 V at 2.56 Å", "Sb": "5 V (4 at 2.73 and 1 at 3.02 Å) and 4 Sb at 3.16 Å"}, "shortest_distances_of_other_pairs_Å": {"Si–Sb": 3.43, "V–V": 3.54}, "lowest_mixture_of_other_formulas": [{"formula": "V5Si3", "space_group": "I4/mcm", "share_of_atoms": 0.381, "formation_energy_eV_per_atom": -0.622, "structure_is_from": "the Materials Project"}, {"formula": "Sb", "share_of_atoms": 0.333}, {"formula": "VSi2", "space_group": "P6_222", "share_of_atoms": 0.286, "formation_energy_eV_per_atom": -0.464, "structure_is_from": "the Materials Project"}], "energy_above_that_mixture_meV_per_atom": 76}, "notes_on_the_results": {"notes": ["No lower state came from starting with parallel spins.", "It has no gap, as the valence and conduction bands overlap, by at least 0.67 eV.", "With spin–orbit coupling it has no gap, as the valence and conduction bands overlap by at least 0.57 eV. Without it there is none, as they overlap by at least 0.67 eV. The two overlaps come from different k-points, so a change in them needn't all be the coupling's."]}, "run_times": {"relaxation_and_ground_state": ["The learned potential PET-OMat, first guess at the structure, which DFT may not use (6 atoms): 12 s on 4 vCPUs (AMD EPYC).", "r²SCAN single point, 5 runs (6 atoms): from 8 s (294 k-points, light settings) to 16 s (968 k-points) on 4 vCPUs (Intel Xeon), summing to 57 s.", "r²SCAN relaxation (6 atoms, 384 k-points, 5 steps): 15 s on 4 vCPUs (Intel Xeon).", "r²SCAN single point with band energies, 3 runs (6 atoms, 432 k-points): from 11 s (bands at 17 k-points) to 20 s (bands at 214 k-points) on 4 vCPUs (Intel Xeon), summing to 44 s.", "r²SCAN single point with band energies (6 atoms, 432 k-points, bands at 679 k-points): 21 s on 16 vCPUs (Intel Xeon).", "r²SCAN single point with density of states (6 atoms, 216 k-points, 1,728-point k-mesh for the density of states): 17 s on 4 vCPUs (Intel Xeon).", "r²SCAN+SOC single point with density of states (6 atoms, 216 k-points, 1,728-point k-mesh for the density of states): 14 s on 16 vCPUs (Intel Xeon).", "r²SCAN+SOC single point with band energies (6 atoms, 216 k-points, bands at 14 k-points): 26 s on 4 vCPUs (Intel Xeon).", "Together these used 21 vCPU-minutes."]}}